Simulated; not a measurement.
{"material": "amorphous SiO₂/largely crystalline HfO₂ with an oxide layer of 75% Ta and 25% Ba", "family": "dipole layers between amorphous silica and largely crystalline hafnia", "design": {"dopant": "Ta", "codopant": "Ba", "share": 25}, "added_cations_1e14_per_cm2": {"Ba": 1.81, "Ta": 5.44}, "method": "Learned potentials made this structure. NEP89 quenched the two films, and PET-MAD relaxed them, and then, with every mass set to 25 u, melted the middle of the stack at 5000 K, held it at 3200 K for 4.5 ps, cooled it to 1400 K in 9 ps and then to 100 K, and relaxed it. r²SCAN at 500 eV (PAW, Γ point, dipole correction) then relaxed it for up to 12 steps, towards 0.12 eV/Å. Atoms tagged 0 stayed where the potentials put them, and those tagged 2 moved as one body. The undoped stacks' and crystalline oxides' values were calculated beforehand in the DFT code, with the same PAW files. A threshold shift is the vacuum step of a blank, which is the same stack with a layer of HfO₂, less this stack's.", "check_against_measurements": "This method missed its check: for six elements, differences between mean shifts were 0.32 V off, where 0.25 was allowed and predicting no change gives 0.44. That supports a large change's direction, and not its size. The other quantities are unchecked. No measured shift was compared for Ba.", "limits": "There is no silicon channel, gate metal or fixed charge, and the layer was put at the interface by hand. The potentials have no explicit long-range electrostatics. PET-MAD's energies favour large dipoles more than r²SCAN's do, so it probably exaggerates differences between layers. The slab's free faces can set its gap. The melt's height is fixed by an assumed volume for each oxide, which the added thickness mostly repeats.", "note": "This is one small glass. Its step scatters from glass to glass by 0.6 to 1.2 V, depending on the layer, so only the mean of many is a prediction. A state's shares are as the DFT code divides it among the atoms, and another division would give other shares.", "zero_of_the_shifts": "The blank only adds HfO₂ to HfO₂, which should shift nothing, yet its vacuum step lies 0.26 ± 0.05 V from that of the stack with no layer, for an unknown cause. So the zero of these shifts is unsure by about that much, and those from the blank were mostly more negative than the measured ones.", "threshold_shift_of_all_cells_V": {"mean": -0.51, "standard_error": 0.082, "cells": 127, "mean_from_the_stack_with_no_layer": -0.246}, "r2SCAN": {"vacuum_step_hafnia_less_silica_eV": -0.268, "slab_gap_eV": 3.803, "highest_filled_state_shares": {"Si": 0.0, "O": 0.93, "Hf": 0.06, "Ta": 0.01, "Ba": 0.0}, "lowest_empty_state_shares": {"Si": 0.01, "O": 0.34, "Hf": 0.09, "Ta": 0.56, "Ba": 0.01}, "threshold_shift_V": -1.584, "largest_force_left_eV_per_angstrom": 0.104, "dopants": {"Ba": {"effective_coordination_number": 5.87, "oxygen_bond_angstrom": 2.672, "share_of_its_oxygens_on_Si": 0.6, "share_of_its_oxygens_on_Hf": 0.2}, "Ta": {"effective_coordination_number": 4.57, "oxygen_bond_angstrom": 1.911, "share_of_its_oxygens_on_Si": 0.12, "share_of_its_oxygens_on_Hf": 0.68}}, "Si_O_Si_bridges": 45, "oxygens_on_one_Si": 6, "O_O_bonds": 0}, "structure_from_the_learned_potentials": {"cell_angstrom": [10.5, 10.5, 30.0], "elements": "Si Si Si O O O O O Si O O O O O O O O O Si O Si O O O Si O O O O O Si O Si O O Si Si O Si Si Si O O O Si O O O Si O O Si O Si Si O O O O O O O O Si O O O Si Si O Si Si Hf O O Hf Hf O Hf O O O O O O Hf O Hf O Hf Hf O O Hf Hf O O O O Hf O O Hf O O O O Hf Hf Hf O Hf O O O O O Hf O O O O O Hf O Hf Hf O Hf O O O Hf O Hf O O O O O Hf O O O O O Ta Ba O O O O O O Ba O O Ta O Ta Ta O O O Ta O O Ta O", "tags": "1010001100100101101101001010101101011000111101100110110100011001010110001221222122211212222212121222111211211122111121211121212211112222212111211111111111111111111111111", "positions_angstrom": [[5.295, 9.428, 10.863], [5.356, 6.507, 6.004], [5.508, 1.574, 9.343], [4.18, 5.397, 5.843], [1.628, 4.806, 5.771], [1.114, 8.47, 7.938], [4.691, 2.367, 10.485], [4.796, 3.79, 12.613], [8.049, 5.33, 6.216], [6.78, 2.412, 8.669], [0.161, 1.707, 12.985], [6.089, 2.103, 6.152], [2.906, 4.525, 8.067], [2.859, 2.091, 12.504], [0.042, 10.028, 6.139], [8.865, 3.071, 11.617], [5.315, 6.301, 12.594], [6.75, 5.894, 5.411], [2.97, 5.596, 9.347], [8.121, 0.678, 12.599], [1.043, 8.726, 6.346], [5.556, 8.098, 9.863], [2.514, 9.02, 5.787], [9.442, 9.755, 8.472], [0.558, 1.619, 9.659], [4.476, 9.098, 7.69], [3.644, 9.537, 10.848], [7.927, 3.803, 6.724], [1.797, 10.242, 12.558], [8.487, 1.21, 6.921], [9.898, 4.046, 10.849], [1.936, 0.904, 10.115], [0.017, 8.71, 9.096], [0.077, 4.964, 11.985], [3.513, 2.834, 6.13], [1.7, 1.216, 13.252], [9.342, 1.552, 12.019], [0.571, 7.324, 5.685], [4.574, 1.642, 6.503], [4.758, 7.742, 8.524], [4.42, 2.32, 12.088], [9.872, 0.953, 10.584], [5.945, 0.163, 9.999], [6.084, 9.049, 12.17], [0.358, 5.767, 6.124], [0.505, 3.209, 9.998], [0.929, 9.04, 10.395], [5.62, 6.753, 7.587], [9.351, 6.058, 8.65], [1.665, 5.955, 10.302], [9.011, 4.974, 9.811], [4.083, 9.208, 6.109], [4.138, 5.19, 10.413], [1.375, 5.956, 11.943], [9.804, 0.37, 7.343], [9.591, 7.426, 9.482], [4.896, 7.964, 5.385], [0.142, 5.61, 7.745], [4.504, 1.344, 8.108], [5.36, 1.158, 12.7], [2.742, 5.435, 12.621], [0.369, 1.413, 8.048], [4.37, 0.25, 5.685], [4.276, 5.236, 12.076], [9.456, 5.36, 5.389], [0.883, 7.221, 12.859], [3.315, 7.041, 8.69], [2.107, 10.016, 10.973], [6.774, 0.972, 13.527], [8.207, 6.273, 7.536], [3.06, 4.377, 6.444], [7.349, 2.369, 7.133], [6.684, 3.351, 15.723], [9.927, 5.177, 24.559], [6.43, 7.984, 24.614], [6.587, 2.333, 19.274], [1.18, 9.135, 24.183], [9.929, 10.427, 24.56], [8.177, 3.884, 24.188], [4.919, 3.568, 18.713], [1.179, 7.665, 22.793], [1.177, 5.14, 22.601], [2.927, 5.177, 24.555], [1.566, 5.196, 19.074], [8.388, 1.391, 19.369], [2.929, 1.301, 23.085], [2.51, 3.599, 16.768], [8.18, 9.134, 24.188], [6.425, 2.734, 24.615], [6.428, 1.298, 23.09], [1.178, 3.885, 24.183], [8.176, 2.413, 22.801], [8.09, 3.859, 18.674], [2.929, 6.551, 23.085], [5.982, 7.686, 19.163], [4.687, 10.39, 22.602], [6.013, 8.708, 17.338], [2.929, 7.987, 24.61], [4.684, 5.141, 22.603], [4.679, 3.885, 24.185], [9.793, 3.972, 20.491], [2.949, 6.237, 20.957], [1.391, 0.113, 19.566], [8.179, 7.664, 22.799], [8.161, 10.192, 16.657], [6.337, 6.408, 20.961], [8.178, 5.138, 22.605], [2.658, 7.078, 19.104], [8.784, 8.809, 20.726], [4.255, 4.734, 17.221], [4.681, 7.665, 22.797], [9.926, 1.299, 23.088], [1.514, 8.681, 18.903], [9.44, 6.831, 20.926], [10.456, 0.408, 17.986], [6.545, 3.864, 20.717], [8.178, 10.388, 22.605], [8.105, 5.204, 20.382], [6.428, 5.175, 24.562], [10.207, 10.104, 20.631], [4.654, 3.048, 15.939], [6.739, 9.067, 20.405], [1.177, 10.39, 22.601], [0.998, 4.959, 17.032], [9.932, 7.986, 24.611], [4.858, 10.311, 20.48], [4.682, 9.135, 24.186], [1.176, 2.414, 22.794], [1.433, 4.136, 20.73], [6.866, 1.934, 17.085], [6.164, 1.276, 20.982], [0.87, 2.209, 19.918], [6.43, 6.548, 23.089], [4.679, 2.415, 22.795], [9.928, 6.55, 23.087], [6.429, 10.425, 24.564], [2.93, 10.427, 24.554], [4.18, 8.517, 19.643], [2.926, 2.737, 24.609], [8.653, 7.297, 13.485], [4.726, 4.782, 20.535], [3.019, 0.53, 20.729], [9.929, 2.736, 24.612], [2.496, 0.991, 17.874], [7.082, 2.468, 14.066], [9.908, 5.901, 17.862], [6.184, 0.047, 16.831], [7.428, 6.901, 11.333], [3.24, 3.508, 20.905], [0.11, 8.776, 15.627], [6.566, 10.449, 14.759], [5.523, 0.542, 18.642], [7.358, 6.271, 18.697], [6.015, 5.301, 16.359], [6.152, 7.803, 14.543], [1.997, 1.275, 14.848], [8.939, 8.542, 18.737], [8.266, 5.802, 17.05], [8.395, 4.377, 15.854], [9.713, 2.633, 18.966], [9.661, 9.409, 17.255], [0.329, 5.779, 15.262], [4.46, 0.412, 16.11], [8.482, 7.325, 16.032], [10.216, 7.321, 14.437], [2.746, 6.218, 17.124], [10.458, 3.228, 17.376], [3.096, 1.74, 16.345], [4.589, 6.091, 18.871]]}, "structure_after_r2SCAN": {"cell_angstrom": [10.5, 10.5, 30.0], "elements": "Si Si Si O O O O O Si O O O O O O O O O Si O Si O O O Si O O O O O Si O Si O O Si Si O Si Si Si O O O Si O O O Si O O Si O Si Si O O O O O O O O Si O O O Si Si O Si Si Hf O O Hf Hf O Hf O O O O O O Hf O Hf O Hf Hf O O Hf Hf O O O O Hf O O Hf O O O O Hf Hf Hf O Hf O O O O O Hf O O O O O Hf O Hf Hf O Hf O O O Hf O Hf O O O O O Hf O O O O O Ta Ba O O O O O O Ba O O Ta O Ta Ta O O O Ta O O Ta O", "tags": "1010001100100101101101001010101101011000111101100110110100011001010110001221222122211212222212121222111211211122111121211121212211112222212111211111111111111111111111111", "positions_angstrom": [[5.282, 9.442, 10.841], [5.356, 6.507, 6.004], [5.505, 1.59, 9.338], [4.18, 5.397, 5.843], [1.628, 4.806, 5.771], [1.114, 8.47, 7.938], [4.685, 2.418, 10.442], [4.759, 3.812, 12.6], [8.049, 5.33, 6.216], [6.78, 2.412, 8.669], [0.118, 1.719, 12.937], [6.089, 2.103, 6.152], [2.906, 4.525, 8.067], [2.795, 2.164, 12.396], [0.042, 10.028, 6.139], [8.853, 3.075, 11.548], [5.272, 6.318, 12.596], [6.75, 5.894, 5.411], [2.956, 5.598, 9.343], [8.078, 0.674, 12.448], [1.043, 8.726, 6.346], [5.556, 8.105, 9.854], [2.514, 9.02, 5.787], [9.442, 9.755, 8.472], [0.582, 1.637, 9.645], [4.476, 9.098, 7.69], [3.634, 9.532, 10.824], [7.927, 3.803, 6.724], [1.808, 10.298, 12.538], [8.487, 1.21, 6.921], [9.909, 4.055, 10.829], [1.957, 0.912, 10.08], [0.017, 8.71, 9.096], [0.057, 4.983, 11.967], [3.513, 2.834, 6.13], [1.672, 1.286, 13.198], [9.321, 1.559, 11.949], [0.571, 7.324, 5.685], [4.574, 1.642, 6.503], [4.758, 7.742, 8.524], [4.369, 2.36, 12.034], [9.887, 0.961, 10.534], [5.932, 0.176, 9.982], [6.073, 9.076, 12.143], [0.358, 5.767, 6.124], [0.532, 3.227, 9.99], [0.926, 9.063, 10.384], [5.62, 6.753, 7.587], [9.351, 6.058, 8.65], [1.64, 5.954, 10.268], [9.008, 4.962, 9.785], [4.083, 9.208, 6.109], [4.118, 5.205, 10.415], [1.339, 5.999, 11.91], [9.804, 0.37, 7.343], [9.595, 7.423, 9.478], [4.896, 7.964, 5.385], [0.142, 5.61, 7.745], [4.504, 1.344, 8.108], [5.283, 1.166, 12.628], [2.692, 5.456, 12.606], [0.369, 1.413, 8.048], [4.37, 0.25, 5.685], [4.228, 5.258, 12.08], [9.456, 5.36, 5.389], [0.861, 7.322, 12.707], [3.315, 7.041, 8.69], [2.107, 10.035, 10.96], [6.748, 1.014, 13.372], [8.207, 6.273, 7.536], [3.06, 4.377, 6.444], [7.349, 2.369, 7.133], [6.705, 3.551, 15.428], [10.041, 5.414, 24.315], [6.544, 8.221, 24.371], [6.669, 2.593, 19.033], [1.294, 9.372, 23.94], [10.043, 10.664, 24.316], [8.291, 4.122, 23.944], [5.001, 3.816, 18.487], [1.293, 7.902, 22.549], [1.291, 5.378, 22.357], [3.041, 5.414, 24.311], [1.646, 5.47, 18.879], [8.455, 1.64, 19.088], [3.043, 1.539, 22.841], [2.586, 3.832, 16.638], [8.294, 9.371, 23.944], [6.539, 2.972, 24.372], [6.542, 1.535, 22.846], [1.292, 4.122, 23.939], [8.29, 2.651, 22.558], [8.193, 4.117, 18.39], [3.043, 6.788, 22.841], [6.07, 7.921, 18.965], [4.801, 10.628, 22.358], [6.089, 8.936, 17.134], [3.043, 8.224, 24.366], [4.798, 5.379, 22.359], [4.793, 4.122, 23.942], [9.872, 4.198, 20.237], [3.087, 6.513, 20.726], [1.482, 0.366, 19.414], [8.293, 7.901, 22.555], [8.25, 10.485, 16.494], [6.439, 6.665, 20.723], [8.292, 5.375, 22.361], [2.76, 7.343, 18.89], [8.862, 9.08, 20.517], [4.331, 4.976, 17.005], [4.795, 7.903, 22.553], [10.04, 1.536, 22.844], [1.605, 8.946, 18.728], [9.535, 7.087, 20.678], [10.568, 0.686, 17.792], [6.658, 4.128, 20.458], [8.292, 10.626, 22.362], [8.222, 5.464, 20.131], [6.542, 5.412, 24.318], [10.26, 10.408, 20.432], [4.683, 3.308, 15.706], [6.829, 9.319, 20.184], [1.291, 10.628, 22.357], [1.084, 5.207, 16.849], [10.046, 8.224, 24.367], [4.952, 10.567, 20.257], [4.796, 9.372, 23.942], [1.29, 2.651, 22.55], [1.514, 4.356, 20.5], [6.906, 2.198, 16.827], [6.268, 1.531, 20.738], [0.961, 2.458, 19.684], [6.544, 6.786, 22.845], [4.793, 2.653, 22.552], [10.042, 6.787, 22.843], [6.543, 10.662, 24.32], [3.044, 10.665, 24.31], [4.279, 8.786, 19.402], [3.04, 2.974, 24.365], [8.642, 7.463, 13.293], [4.82, 5.033, 20.304], [3.123, 0.802, 20.534], [10.043, 2.974, 24.369], [2.626, 1.222, 17.737], [7.069, 2.528, 13.835], [9.964, 6.089, 17.664], [6.26, 0.275, 16.641], [7.379, 6.836, 11.305], [3.331, 3.769, 20.673], [0.126, 9.008, 15.41], [6.61, 10.514, 14.622], [5.603, 0.801, 18.423], [7.432, 6.507, 18.451], [6.087, 5.52, 16.119], [6.118, 7.908, 14.502], [1.993, 1.421, 14.775], [9.03, 8.805, 18.525], [8.33, 5.925, 16.835], [8.425, 4.545, 15.572], [9.809, 2.855, 18.705], [9.755, 9.693, 17.067], [0.376, 5.989, 15.091], [4.547, 0.693, 15.907], [8.565, 7.47, 15.825], [10.174, 7.513, 14.304], [2.823, 6.477, 16.908], [10.547, 3.462, 17.122], [3.156, 1.976, 16.194], [4.68, 6.34, 18.636]]}, "run_times": ["melt and quench of 2 cells with the learned potential PET-MAD, 64 runs (169 atoms): 2,035 to 5,130 s each on 4 vCPUs (AMD EPYC, Intel Xeon).", "r²SCAN relaxation, 128 runs (169 atoms): 124 to 1,449 s each on 16 vCPUs (AMD EPYC, Intel Xeon).", "HSE06 single point, 4 runs (169 atoms): 440 to 736 s each on 16 vCPUs (AMD EPYC, Intel Xeon)."]}